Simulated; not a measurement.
{"formula": "YFeC", "space_group": "P4_2/mmc", "property": "electric field gradients and quadrupole couplings", "method": {"name": "r²SCAN", "program": "dft", "known_error": "In our tests on 74 crystals, none a known magnet or with a U, 83 quadrupole couplings lay typically 10% from the measured ones, but small ones can be far off, and in four salts with nearly degenerate d orbitals Fe's Mössbauer splittings were mostly 1.6 to 3 times too large."}, "notes": ["The gradients are for atoms at rest. Vzz is the tensor's principal value of largest size.", "The remaining notes are on the crystal's structure and ground state.", "r²SCAN puts the magnetic metals Cr, Fe and Co too low in energy beside many of their compounds, so one that has been made can seem unstable, most of all where that element is among its competing phases.", "r²SCAN can give a metal moments that are too large, or that the real one lacks, and can choose the wrong order."], "caution": "Some of these results are doubtful; see the notes after them.", "values": {"sites": {"Y": {"Vzz_1e21_V_per_m2": -5.22, "asymmetry": 0.14}, "Fe": {"Vzz_1e21_V_per_m2": -15.3, "asymmetry": 0.06}, "C": {"Vzz_1e21_V_per_m2": -2.5, "asymmetry": 0.19, "Vzz_axis": "at right angles to c (towards a neighbouring Fe)"}}}, "structure": {"cell": {"a": 3.717, "c": 6.932}, "sites": [["Y", "2e", 0, 0, 0.25], ["Fe", "2b", 0.5, 0.5, 0], ["C", "2c", 0, 0.5, 0]], "relaxed_in": "r²SCAN", "starting_structure": "a guess, made by putting other elements into another crystal's structure, and relaxing or resizing it with learned potentials"}, "ground_state": {"method": "r²SCAN", "program": "dft", "energy_above_hull_meV_per_atom": 26, "magnetic_order": "antiferromagnetic"}, "notes_on_the_results": {"notes": ["By Löwdin's projections, C's p orbital along the axis of Vzz holds 1.29 electrons, and the two across it 1.18 each on average. These counts move charge from anions to cations, so they compare only between sites with like neighbours, and to about 0.03 electron. In our tests an imbalance of under 0.2 electron followed the gradient poorly.", "At Y and Fe, a coarser mesh of k-points may change the gradient by up to a quarter, or by 0.04 × 10²¹ V/m² where it is small.", "The gradients are those of the magnetic state, whose order, uneven filling of the orbitals or slight distortion can give a site a gradient or an asymmetry that the structure's symmetry forbids. Where it makes a site's atoms differ, the largest is given. Vzz runs from −15.3 to −14.8 at Fe.", "The remaining notes are on the crystal's structure and ground state.", "The search for the ground state also went on from the structure and moments of another calculation of this crystal, which had ended lower than its usual starts, and whose times aren't counted here. That calculation began from its own structure, in space group P4_2/mmc, which may have been a measured one."]}, "run_times": {"this_property": ["r²SCAN single point with electric field gradients, 2 runs (24 atoms, spin-polarised): 1.9 min (250 k-points) and 3.6 min (490 k-points) on 4 vCPUs (Intel Xeon).", "r²SCAN single point (24 atoms, 250 k-points, spin-polarised): 2.3 min on 4 vCPUs (Intel Xeon).", "Together these used 32 vCPU-minutes."]}}